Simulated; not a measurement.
{"series": "The hops that limit the travel of guests with a vacancy of Al in zinc-blende AlAs, at the charge -3", "what_changes": "the guest", "about": "These values are gathered from the members' own records, and the series may have further members that aren't given here. A pair of members is compared in the methods that have both. The methods disagree on it if two put it in opposite orders, each by more than any stated margin, and it's otherwise too close to tell if one is within that margin. Signs are counted likewise. A percentage is null where the mean size is within the margin. Agreement between methods doesn't show that they're right.", "quantities": [{"quantity": "the migration volume, in Å³", "methods_and_checks": ["Plane-wave PAW DFT, from supercells' stresses, with each method on its own lattice. This kind missed its check against measurements. The main methods missed five measured migration volumes, all small, by 93% of their mean size on average. Only one was in a host with a gap, germanium, where r²SCAN has the right sign but over twice the size. No saddle's anisotropy was checked. A migration volume can depend on the supercell's size, mostly in oxides and Ge. In r²SCAN a larger supercell changed 13 of 77 migration volumes by over 10% and 0.5 Å³, with a median of 19% among those. Ten of them were among the 32 in oxides, and two among the five in Ge."], "members": [{"member": "Fe on a site of Al paired with a vacancy of Al", "note": "The atom that moves most is Al.", "r²SCAN": -5.6, "HSE06": -7.9, "PBEsol": -7.5}, {"member": "Ga on a site of Al paired with a vacancy of Al", "note": "The atom that moves most is Ga.", "r²SCAN": 0.0, "HSE06": -0.3, "PBEsol": 0.3}, {"member": "In on a site of Al paired with a vacancy of Al", "note": "The atom that moves most is Al."}, {"member": "La on a site of Al paired with a vacancy of Al", "note": "The atom that moves most is Al.", "r²SCAN": -5.5, "HSE06": -6.2, "DD-r²SCAN": -5.6}, {"member": "Sc on a site of Al paired with a vacancy of Al", "note": "The atom that moves most is Al.", "r²SCAN": -5.2, "HSE06": -5.7, "PBEsol": -5.8}]}]}